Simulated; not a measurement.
{"material": "amorphous As₃₆Ge₅Se₅₉", "family": "infrared chalcogenide glasses", "design": {"base": "Se", "second": "Ge", "second_percent": 5, "third": "As", "third_percent": 36, "fourth": null, "fourth_percent": 0}, "nominal_atomic_percent": {"As": 36.0, "Ge": 5.0, "Se": 59.0}, "method": "A learned potential (a NEP) cooled 6 melts of about 100 atoms (starting temperature 1200 K) at 0.7 K/ps, under 0.3 GPa, and another, PET-MAD, annealed them. r²SCAN+rVV10 then relaxed each glass's atoms and volume at 0 K. The melts were cooled under a load, which was chosen to bring six trial glasses near their measured densities. So fast a quench leaves more disorder than a real glass has, and the composition may really crystallise or unmix. VASP then calculated the cells in r²SCAN+rVV10 at one k-point, without spin. A cell counts as relaxed if no force is over 0.15 eV/Å. A learned potential proposes how the ions follow a strain or a field, and directions in which it slides are pinned. That can leave one cell's modulus a fifth too high. The moduli are Voigt's averages, an upper bound. Neighbours are counted within 0.4 Å of the sum of their covalent radii but not across four-membered rings, and their means are over the atoms. The mean bond length averages each kind of bond's median. The formation energy is from the elements' crystals and molecules, whose runs had their own cutoff and k-meshes, with no correction. The electrons' responses are plain r²SCAN's. The spectrum is of independent electrons on a finer mesh, with the empty bands raised by HSE06's shift. Tauc's line is fitted where α is 100,000 to 400,000 per cm. The index is at 1550 nm, from that spectrum alone. The index leaves out the defects' absorption, below the Tauc gap or under 0.25 eV in r²SCAN. A nearly gapless cell's index can be a fifth from the others'.", "check_against_measurements": {"summary": "Against measurements on chalcogenide films and glasses, this method's mean error, and its root-mean-square error in a change, were: density 3% low and 4% (32 cases, and 1 with no value); Young's modulus 14% low and 20% (32 cases); index 7% high and 11% (18 cases); dielectric constant κ 4% high and 24% (8 cases, and 2 with no value); Tauc gap 22% low and 29% (27 cases). Over amorphous materials of all sorts, they were 1% high and 2% for 50 bond lengths, and 1% high and 13% for 53 coordination numbers. Between like materials the Tauc gap did no better than predicting no change. There were too few cases to judge dielectric constant κ. No formation energy or thermal conductivity was compared.", "properties": {"density": {"bar": "met", "least_change_taken_as_resolved": "10%"}, "Young's modulus": {"bar": "missed, with an error in a change of 20%, against a bar of 13% and 44% for predicting no change", "least_change_taken_as_resolved": "22%"}, "refractive index": {"bar": "missed, with an error in a change of 11%, against a bar of 3.5% and 22% for predicting no change", "least_change_taken_as_resolved": "13%"}, "mean bond length": {"bar": "missed, with an error in a change of 2.7% among films, against a bar of 2% and 22% for predicting no change", "least_change_taken_as_resolved": "4%"}, "mean coordination number": {"bar": "missed, with an error in a change of 13% (15% among films), against a bar of 10% and 69% for predicting no change", "least_change_taken_as_resolved": "17%"}}, "failed": {"Tauc gap, between like materials": "an error in a change of 29%, against a bar of 9% and 24% for predicting no change"}}, "remarks": ["Tauc's line is fitted to the cells' mean r²SCAN spectrum of independent electrons, raised by that much, where α is 100,000 to 400,000 cm⁻¹."], "density_g_per_cm3": {"mean": 4.37, "standard_error": 0.037, "cells": 6}, "youngs_modulus_gpa": {"mean": 15.304, "standard_error": 0.827, "cells": 6}, "refractive_index": {"mean": 2.739, "standard_error": 0.031, "cells": 4}, "static_dielectric_constant": {"mean": 10.13, "standard_error": 0.515, "cells": 3}, "tauc_gap_ev": {"mean": 1.674, "standard_error": 0.06, "cells": 4}, "mean_coordination": {"mean": 2.46, "standard_error": 0.0, "cells": 6}, "mean_bond_length_angstrom": {"mean": 2.421, "standard_error": 0.002, "cells": 6}, "formation_energy_ev_per_atom": {"mean": -0.069, "standard_error": 0.003, "cells": 6}, "reuss_lower_bound_on_youngs_modulus_gpa": 13.554, "neighbours": {"As": {"As": {"number": 0.324, "median_distance_angstrom": 2.518}, "Se": {"number": 2.667, "median_distance_angstrom": 2.425}}, "Ge": {"As": {"number": 0.1, "median_distance_angstrom": 2.483}, "Se": {"number": 3.9, "median_distance_angstrom": 2.378}}, "Se": {"As": {"number": 1.627, "median_distance_angstrom": 2.425}, "Ge": {"number": 0.331, "median_distance_angstrom": 2.378}, "Se": {"number": 0.04, "median_distance_angstrom": 2.356}}}, "spectrum": {"note": "Near and below the gap it includes the defect states that so fast a quench leaves.", "photon_energy_ev": [0.7, 1.2, 1.7, 2.2, 2.7, 3.2, 3.7, 4.2, 4.7], "epsilon_2": [0.033, 0.254, 0.374, 1.813, 4.618, 7.016, 8.662, 9.381, 9.47]}, "notes_on_the_results": {"remarks": ["Cell 1 gave no response to a field. Its Born charges missed their sum rule by over 0.1 e an atom, as a stalled run's can, and it is left out.", "HSE06's highest filled and lowest empty levels at Γ, which may be a defect's, lie 1.68, 1.27, 1.89, 0.73 eV apart in the cells. It puts the six levels on each side of the gap 0.51 eV further apart, on average, than r²SCAN does.", "The cells' own indices are 2.728, 2.813, 2.749, 2.663, and those cells' mean density is 4.345 g/cm³."]}, "run_times": ["melt and quench on a learned NEP in LAMMPS, and an anneal on PET-MAD-S 1.6, 6 runs (100 atoms): 902 to 1,529 s each on 4 vCPUs (AMD EPYC).", "r²SCAN+rVV10 relaxation in VASP, 6 runs (100 atoms): 300 to 1,027 s each on 16 vCPUs (AMD EPYC, Intel Xeon).", "r²SCAN response to a field in VASP, 4 runs (100 atoms): 1,393 to 4,289 s each on 16 vCPUs (AMD EPYC).", "r²SCAN+rVV10 elastic constants in VASP, 6 runs (100 atoms): 571 to 1,247 s each on 16 vCPUs (AMD EPYC, Intel Xeon).", "HSE06 levels in VASP, 4 runs (100 atoms): 153 to 244 s each on 16 vCPUs (AMD EPYC, Intel Xeon).", "r²SCAN optical spectrum in VASP, 4 runs (100 atoms): 407 to 976 s each on 16 vCPUs (AMD EPYC, Intel Xeon).", "r²SCAN+rVV10 force constants in VASP, 3 runs (100 atoms): 370 to 623 s each on 16 vCPUs (AMD EPYC)."]}